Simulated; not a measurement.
{"formula": "Ag6SeF12", "space_group": "R-3", "property": "magnetic moments under pressure", "method": {"name": "r²SCAN, from cells of slightly less and more volume with the shape and atoms relaxed, at 0 K", "program": "dft", "known_error": "In our tests of r²SCAN on three strongly magnetic metals, the net moment's fall with pressure was within 12% of the measured one in two of them, but three times too small in YFe₂, and in 29 crystals whose d ln m/d ln V was 1 or more, another meta-GGA found no magnetic order in half, and typically differed by a factor of two in the rest."}, "notes": ["The remaining notes are on the crystal's structure and ground state.", "Without a U, r²SCAN can turn an insulating oxide or halide with moments into a metal.", "r²SCAN can give a metal moments that are too large, or that the real one lacks, and can choose the wrong order."], "values": {"log_moment_slope_with_log_volume": 0.03, "hydrostatic_bulk_modulus_GPa": 61.6}, "structure": {"cell": {"a": 10.117, "c": 9.658}, "sites": [["Ag", "18f", 0.0401, 0.2476, 0.6475], ["Se", "3a", 0, 0, 0], ["F", "18f", 0.0191, 0.2325, 0.3997], ["F", "18f", 0.0569, 0.1792, 0.8866]], "relaxed_in": "r²SCAN", "starting_structure": "a calculated one from the Open Quantum Materials Database"}, "ground_state": {"method": "r²SCAN", "program": "dft", "energy_above_hull_meV_per_atom": 32, "magnetic_order": "ferromagnetic"}, "notes_on_the_results": {"notes": ["With 2% less and more volume (steps of 0.02 in ln V), and the shape and atoms relaxed, in the same magnetic order, the pressure changes by +1.30 and −1.16 GPa, which is a bulk modulus of 61.6 GPa. Each 1% of volume changes a by 0.41% and c by 0.18%.", "The integral of the spin density's size, which is 0.11 μB per atom, changes by −0.05% when squeezed and by +0.07% when stretched, so d ln m/d ln V is 0.03. The net moment doesn't change.", "The remaining notes are on the crystal's structure and ground state.", "The ground state's Fermi level lies about 0.3 eV below a gap of about 2.1 eV, with 2 holes between them for every 19 atoms."]}, "run_times": {"this_property": ["r²SCAN relaxation in a fixed cell, 5 runs (19 atoms, 320 k-points, spin-polarised): from 30 s (2 steps) to 73 s (4 steps) on 16 vCPUs (AMD EPYC), summing to 4.3 min."]}}